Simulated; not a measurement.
{"formula": "Fe2Pd5Pt", "space_group": "Pbam", "property": "magnetic ground state among collinear orders", "method": {"name": "r²SCAN", "program": "dft", "known_error": "On metals of V to Ni other than oxides and halides in our tests, it told rightly whether a magnet has a net moment or is an antiferromagnet in 82 of 96, made strong magnets' net moments 14% too large on average, and gave moments to 13 of 22 that have no magnetic order. Its competing phases and elements may have used any of our builds. Put on one zero, their energies agreed within 0.13 meV per atom in nine of ten, but about one magnetic run in fifty ended in another state."}, "notes": ["The moments are spins alone, and a site's is that within a sphere whose radius is about 0.4 of its atom's shortest bond.", "A label such as Pd1 counts that element's sites, in the structure's order.", "The values with spin–orbit coupling rest on a further run, with no atom moved and the spins started along c. All the others leave it out.", "Moments that are too large can reverse the polarisation's sign, as they do in iron.", "r²SCAN puts the magnetic metals Cr, Fe and Co too low in energy beside many of their compounds, so one that has been made can seem unstable, most of all where that element is among its competing phases.", "In our tests r²SCAN made most magnetic metals' net moments too large, a few by over half. A weak moment can be several times too large, and even a large one may not be real."], "caution": "Some of these results are doubtful; see the notes after them.", "values": {"magnetic_order": "ferromagnetic", "kind_of_order_is_decided_in_this_method": true, "net_moment_μB_per_formula_unit": 9.09, "magnetisation_T": 0.92, "site_moments_μB": {"Fe": 3.56, "Pd1": 0.37, "Pd2": 0.37, "Pd3": 0.37, "Pt": 0.45}, "spin_polarisation_at_fermi_level_percent": -48, "with_spin_orbit": {"sizes_of_spin_moments_μB": {"Fe": 3.56, "Pd": 0.36, "Pt": 0.44}, "net_spin_moment_μB_per_formula_unit": 9.05}, "without_it_on_the_same_k_points": {"sizes_of_spin_moments_μB": {"Fe": 3.57, "Pd": 0.37, "Pt": 0.45}, "net_spin_moment_μB_per_formula_unit": 9.12}, "list_of_orders": [{"order": "parallel spins", "energy_meV_per_magnetic_atom": 0}, {"order": "spins opposed in none of the Fe–Fe pairs at 3.82 Å, all at 3.86 Å and 3/5 at 5.47 Å", "energy_meV_per_magnetic_atom": 54}, {"order": "spins opposed in all of the Fe–Fe pairs at 3.82 Å, none at 3.86 Å and 2/5 at 5.47 Å", "energy_meV_per_magnetic_atom": 68}, {"order": "spins opposed in all of the Fe–Fe pairs at 3.82 Å, none at 3.86 Å and half at 5.47 Å", "energy_meV_per_magnetic_atom": 68}]}, "structure": {"cell": {"a": 5.471, "b": 10.946, "c": 3.857}, "sites": [["Fe", "4g", 0.2453, 0.3761, 0], ["Pd", "2b", 0, 0, 0.5], ["Pd", "4g", 0.2473, 0.1258, 0], ["Pd", "4h", 0.004, 0.7502, 0.5], ["Pt", "2d", 0, 0.5, 0.5]], "relaxed_in": "r²SCAN", "starting_structure": "a calculated one from the Alexandria database"}, "ground_state": {"method": "r²SCAN", "program": "dft", "energy_above_hull_meV_per_atom": 6}, "notes_on_the_results": {"notes": ["By their coarse meshes of k-points, the list's energies can be several meV off.", "The polarisation is averaged over about 0.1 eV, and is negative since it favours the minority spin.", "This is the lowest state found from 16 collinear starts. The list's distances and energies, per Fe, are from rougher runs with fewer k-points, on the structure relaxed from parallel spins. With the two compared states relaxed and with the full k-points, the best other state lies 54 meV per Fe higher. The list leaves out further states, from +69 up."]}}